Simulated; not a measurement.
{"formula": "Bi2Fe4O9", "space_group": "Pbam", "property": "relaxed structure and ground state", "method": {"name": "PBE+D3", "program": "dft", "in_general": "The crystal is relaxed with density functional theory in a plane-wave PAW code, using PBE+D3, with spin. That is PBE, a GGA functional, with the D3(BJ) correction for dispersion forces. DFT starts from a learned potential's guess (PET-MAD or PET-OMat) where that lies near the starting structure, and from the starting structure too where the guess goes far. A few collinear magnetic orders are tried wherever a moment survives, and the relaxation keeps the starting symmetry unless such an order lowers it. All this is at 0 K, for perfectly ordered crystals, without zero-point energy, spin–orbit coupling or a Hubbard U.", "caveats": ["Spin–orbit coupling, which is left out, may narrow or close this gap. In our tests on 266 insulators with bismuth, pooled over methods from PBE and r²SCAN to hybrids and G₀W₀, it took 0.45 eV off the gap in the median, and up to 1.7."]}, "caution": "Some of these results are doubtful; see the notes after them.", "values": {"volume_Å3_per_atom": 13.53, "density_g_per_cm3": 6.43, "formation_energy_eV_per_atom": -1.296, "band_gap_eV": 0.65, "least_direct_gap_eV": 0.67, "magnetic_order": "antiferromagnetic", "net_spin_moment_μB_per_formula_unit": 0.0, "largest_atomic_spin_moment_μB": 3.52}, "structure": {"cell": {"a": 7.928, "b": 8.513, "c": 6.014}, "sites": [["Bi", "4g", 0.1772, 0.3218, 0], ["Fe", "4e", 0, 0, 0.2617], ["Fe", "4h", 0.1459, 0.6611, 0.5], ["O", "2d", 0, 0.5, 0.5], ["O", "4g", 0.1544, 0.0649, 0], ["O", "4h", 0.1391, 0.0888, 0.5], ["O", "8i", 0.1242, 0.7916, 0.2435]], "relaxed_in": "PBE+D3", "starting_structure": "a measured one from the Crystallography Open Database", "before_relaxation": {"space_group": "Pbam", "cell": {"a": 7.905, "b": 8.428, "c": 6.005}, "sites": [["Bi", "4g", 0.1761, 0.3285, 0], ["Fe", "4e", 0, 0, 0.257], ["Fe", "4h", 0.149, 0.666, 0.5], ["O", "2d", 0, 0.5, 0.5], ["O", "4g", 0.143, 0.085, 0], ["O", "4h", 0.137, 0.082, 0.5], ["O", "8i", 0.127, 0.802, 0.243]]}}, "measured": ["Measured at an unlisted temperature: a = 7.905 Å, b = 8.428 Å and c = 6.005 Å (Niizeki and Wachi, Zeitschrift für Kristallographie 127, 173, 1968; COD 9008148). The relaxed volume is 1.4% larger. In the measured cell, the relaxed fractional coordinates put every atom within 0.20 Å of its measured place."], "notes_on_the_results": {"notes": ["Relaxed Bi₂Fe₄O₉: space group Pbam, 30 atoms in the primitive cell, 13.53 Å³ per atom, 6.43 g/cm³", "Neighbours: Bi has 6 O (3 at 2.17 to 2.19, 1 at 2.46 and 2 at 2.96 Å). Fe1 has 6 O (2 at 1.96, 2 at 2.03 and 2 at 2.07 Å) [FeO₆ octahedron, angles 81 to 97°]. Fe2 has 4 O (1 at 1.79, 1 at 1.81 and 2 at 1.91 Å) [FeO₄ tetrahedron, angles 106 to 113°]. O1 has 2 Fe at 1.79 Å (180° apart). O2 has 2 Fe at 2.07 Å and 2 Bi at 2.19 and 2.46 Å. O3 has 3 Fe (1 at 1.81 and 2 at 1.96 Å). O4 has 2 Fe at 1.91 and 2.03 Å and 2 Bi at 2.17 and 2.96 Å. The shortest Fe–Fe distance is 2.87 Å and Bi–Fe 3.37 Å.", "DFT ends in this structure both from the starting structure and from a learned potential's guess.", "Formation energy: −1.296 eV per atom, from rhombohedral Bi (space group R-3m), ferromagnetic bcc Fe (space group Im-3m) and O₂ molecules.", "D3's coefficients for Fe aren't steady in this crystal. As its lengths go from 85% to 102%, their change moves D3's energy by 38 meV per atom, by the program s-dftd3. In our tests of HSE06+D3, crystals in which it moved by over 8 meV per atom typically came out 2% larger in volume than in r²SCAN+rVV10, and others 3% smaller. So this cell and its energy may be false.", "Magnetism: antiferromagnetic, with no net moment. Spins are parallel out to 2.87 Å, and opposed in all of the Fe1–Fe1 pairs at 3.15 Å and in 3/4 of the Fe1–Fe2 pairs at 3.43 Å. The pairs that O bridges at over 140° are Fe–O–Fe at 3.59 Å (180°), all opposed. The moments within atomic spheres, whose radii are about 0.4 of each atom's shortest bond and so grow with it, are Fe1 ±3.52; Fe2 ±3.21 and ±3.10; O3 ±0.05; O4 ±0.17 and 0.00 μB.", "This is the lowest state found from 63 collinear starts. On one structure close to the final one, rougher runs with fewer k-points give the states these energies in meV per Fe, by the share of pairs that are opposed: this order (none of Fe1–Fe1 at 2.87 Å, all at 3.15 Å, 3/4 of Fe1–Fe2 at 3.43 Å, all of Fe2–Fe2 at 3.59 Å, none of Fe1–Fe2 at 5.49 Å and 1/4 at 5.54 Å), −468; half of Fe1–Fe1 at 2.87 Å, half at 3.15 Å, 3/4 of Fe1–Fe2 at 3.43 Å, all of Fe2–Fe2 at 3.59 Å, 1/4 of Fe1–Fe2 at 5.49 Å and 3/4 at 5.54 Å, −437; none of Fe1–Fe1 at 2.87 Å, all at 3.15 Å, all of Fe1–Fe2 at 3.43 Å, none of Fe2–Fe2 at 3.59 Å, all of Fe1–Fe2 at 5.49 Å and none at 5.54 Å, −411; parallel, 0. With each relaxed and with the full k-points, this state lies 435 meV per Fe below parallel spins. The list leaves out further states, from −403 up. In the list, the state at 0 is a metal.", "By our own fit to the orders' energies, the couplings compete. So a non-collinear order, which this search leaves out, may be lower on the undistorted crystal, although this order's distortion can make up for that.", "This order shifts atoms by up to 0.05 Å, which is averaged out in the structure above. Before that averaging, Fe1 has 6 O at 1.96 to 2.09 Å.", "Band gap (PBE+D3): 0.65 eV, indirect. The least direct gap is 0.67 eV. That is in the zone of the magnetic cell, which is twice as large as the crystal's primitive cell and folds its bands. Spin–orbit coupling, which is left out, may narrow or close this gap. In our tests on 266 insulators with bismuth, pooled over methods from PBE and r²SCAN to hybrids and G₀W₀, it took 0.45 eV off the gap in the median, and up to 1.7."], "on_the_method": {"caveats": ["By our own fit to the orders' energies, the couplings compete. So a non-collinear order, which this search leaves out, may be lower on the undistorted crystal, although this order's distortion can make up for that.", "D3's coefficients for Fe aren't steady in this crystal. As its lengths go from 85% to 102%, their change moves D3's energy by 38 meV per atom, by the program s-dftd3. In our tests of HSE06+D3, crystals in which it moved by over 8 meV per atom typically came out 2% larger in volume than in r²SCAN+rVV10, and others 3% smaller. So this cell and its energy may be false.", "D3's coefficients change steeply with this crystal's size, which may have given it a false cell, energy, modulus or magnetic order."]}}, "run_times": {"this_calculation": ["The learned potential PET-OMat, first guess at the structure, which DFT may not use (30 atoms): 10 s on 4 vCPUs (AMD EPYC).", "PBE+D3 single point, 36 runs (30 atoms): from 13 s (48 k-points, light settings) to 71 s (54 k-points, spin-polarised, light settings) on 4 vCPUs, summing to 21 min.", "PBE+D3 single point, 120 runs (spin-polarised): from 7 s (30 atoms, 54 k-points, light settings) to 2.0 min (60 atoms, 3×3×3 k-mesh, light settings) on 16 vCPUs, summing to 56 min.", "PBE+D3 relaxation, 19 runs (spin-polarised): from 21 s (30 atoms, 54 k-points, 7 steps) to 4.9 min (60 atoms, 60 k-points, 10 steps) on 16 vCPUs, summing to 24 min.", "PBE+D3 single point, 2 runs (30 atoms, 48 k-points, spin-polarised, light settings): 59 to 80 s each on 16 vCPUs.", "PBE+D3 single point with band energies, 2 runs (60 atoms, 54 k-points, spin-polarised): 2.3 min (bands at 12 k-points) and 4.5 min (bands at 53 k-points) on 16 vCPUs.", "s-dftd3, D3 dispersion energies at several volumes (30 atoms): 1 s on 4 vCPUs (AMD EPYC).", "Together these used 25 vCPU-hours."]}}